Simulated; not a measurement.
{"formula": "YRh4Zn8", "space_group": "I4/mmm", "property": "electric field gradients and quadrupole couplings", "method": {"name": "r²SCAN", "program": "dft", "known_error": "In our tests on 74 crystals, 83 quadrupole couplings of various elements lay typically 10% from the measured ones, and within 25% four times in five, though small ones can be far off."}, "notes": ["The gradients are for atoms at rest. Vzz is the tensor's principal value of largest size. A coupling is the size of eQVzz/h, for the isotope's tabulated quadrupole moment Q (Stone, IAEA, INDC(NDS)-0833, 2021). A site's number counts its element's sites in the structure's order."], "caution": "Some of these results are doubtful; see the notes after them.", "structure": {"cell": {"a": 8.44, "c": 5.586}, "sites": [["Y", "2a", 0, 0, 0], ["Rh", "8f", 0.25, 0.25, 0.25], ["Zn", "8i", 0.3395, 0, 0], ["Zn", "8j", 0.2752, 0.5, 0]], "relaxed_in": "r²SCAN", "starting_structure": "a guess, made by putting other elements into a known structure and scaling its cell"}, "values": {"sites": {"Y": {"Vzz_1e21_V_per_m2": 5.81, "asymmetry": 0.0}, "Rh": {"Vzz_1e21_V_per_m2": -11.1, "asymmetry": 0.2}, "Zn1": {"Vzz_1e21_V_per_m2": -7.74, "asymmetry": 0.94, "Vzz_axis": "at right angles to c", "isotope": "67Zn", "quadrupole_coupling_size_MHz": 22.8, "highest_NQR_line_MHz": 6.1}, "Zn2": {"Vzz_1e21_V_per_m2": -8.04, "asymmetry": 0.97, "Vzz_axis": "at right angles to c", "isotope": "67Zn", "quadrupole_coupling_size_MHz": 23.7, "highest_NQR_line_MHz": 6.31}}}, "ground_state": {"method": "r²SCAN", "program": "dft", "energy_above_hull_meV_per_atom": 31, "magnetic_order": "none"}, "notes_on_the_results": {"notes": ["At Y and Rh, a coarser mesh of k-points may change the gradient by up to a quarter, or by 0.04 × 10²¹ V/m² where it is small.", "Where the asymmetry is near 1, Vzz's sign and axis say little."]}, "run_times": {"this_property": ["r²SCAN single point with electric field gradients (13 atoms, 1,215 k-points): 23 s on 16 vCPUs (Intel Xeon).", "r²SCAN single point with electric field gradients (13 atoms, 500 k-points): 44 s on 4 vCPUs (Intel Xeon).", "Together these used 9.1 vCPU-minutes."]}}